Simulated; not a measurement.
{"material": "amorphous SiO₂/largely crystalline HfO₂ with an oxide layer of 50% La and 50% Mo", "family": "dipole layers between amorphous silica and largely crystalline hafnia", "design": {"dopant": "La", "codopant": "Mo", "share": 50}, "added_cations_1e14_per_cm2": {"La": 3.63, "Mo": 3.63}, "method": "Learned potentials made this structure. NEP89 quenched the two films, and PET-MAD relaxed them, and then, with every mass set to 25 u, melted the middle of the stack at 5000 K, held it at 3200 K for 4.5 ps, cooled it to 1400 K in 9 ps and then to 100 K, and relaxed it. r²SCAN at 500 eV (PAW, Γ point, dipole correction) then relaxed it for up to 12 steps, towards 0.12 eV/Å. Atoms tagged 0 stayed where the potentials put them, and those tagged 2 moved as one body. The undoped stacks' and crystalline oxides' values were calculated beforehand in the DFT code, with the same PAW files. A threshold shift is the vacuum step of a blank, which is the same stack with a layer of HfO₂, less this stack's.", "check_against_measurements": "This method missed its check: for six elements, differences between mean shifts were 0.32 V off, where 0.25 was allowed and predicting no change gives 0.44. That supports a large change's direction, and not its size. The other quantities are unchecked. No measured shift was compared for Mo.", "limits": "There is no silicon channel, gate metal or fixed charge, and the layer was put at the interface by hand. The potentials have no explicit long-range electrostatics. PET-MAD's energies favour large dipoles more than r²SCAN's do, so it probably exaggerates differences between layers. The slab's free faces can set its gap. The melt's height is fixed by an assumed volume for each oxide, which the added thickness mostly repeats.", "note": "This is one small glass. Its step scatters from glass to glass by 0.6 to 1.2 V, depending on the layer, so only the mean of many is a prediction. A state's shares are as the DFT code divides it among the atoms, and another division would give other shares.", "zero_of_the_shifts": "The blank only adds HfO₂ to HfO₂, which should shift nothing, yet its vacuum step lies 0.26 ± 0.05 V from that of the stack with no layer, for an unknown cause. So the zero of these shifts is unsure by about that much, and those from the blank were mostly more negative than the measured ones.", "threshold_shift_of_all_cells_V": {"mean": -0.446, "standard_error": 0.066, "cells": 127, "mean_from_the_stack_with_no_layer": -0.179}, "r2SCAN": {"vacuum_step_hafnia_less_silica_eV": -0.504, "slab_gap_eV": 2.487, "highest_filled_state_shares": {"Si": 0.0, "O": 0.95, "Hf": 0.05, "La": 0.0, "Mo": 0.0}, "lowest_empty_state_shares": {"Si": 0.0, "O": 0.39, "Hf": 0.01, "La": 0.02, "Mo": 0.57}, "threshold_shift_V": -1.362, "largest_force_left_eV_per_angstrom": 0.619, "dopants": {"La": {"effective_coordination_number": 4.77, "oxygen_bond_angstrom": 2.387, "share_of_its_oxygens_on_Si": 0.38, "share_of_its_oxygens_on_Hf": 0.48}, "Mo": {"effective_coordination_number": 3.89, "oxygen_bond_angstrom": 1.785, "share_of_its_oxygens_on_Si": 0.12, "share_of_its_oxygens_on_Hf": 0.47}}, "Si_O_Si_bridges": 44, "oxygens_on_one_Si": 8, "O_O_bonds": 0}, "structure_from_the_learned_potentials": {"cell_angstrom": [10.5, 10.5, 30.0], "elements": "Si O O O O Si O Si O O O O O O O O Si O O O O Si Si O Si Si Si Si O O O O O O O O O Si O O O Si Si O O O Si O Si Si Si Si O O Si O O O O O O O Si Si O O Si Si O Si O O O O O O O Hf O O O O O O Hf Hf Hf Hf Hf Hf Hf O O Hf Hf Hf Hf Hf Hf Hf Hf Hf Hf O O O O O Hf O O O Hf O O Hf O O O O O O O O O O O O O Hf O O Hf O O O O O Hf O O O O O O La Mo O O Mo Mo La La O La O O O O O O Mo O O O O O O O O", "tags": "00000110011001011111111110001000100000011011111001110100100101001111111022111212111212111222212111111221221221112122111222122212221122221112211211111111111111111111111111", "positions_angstrom": [[9.438, 1.567, 7.199], [3.667, 6.087, 7.358], [10.252, 8.343, 5.579], [7.912, 2.169, 7.352], [0.241, 3.894, 8.48], [3.282, 5.289, 13.927], [7.281, 1.434, 13.888], [0.986, 3.529, 7.107], [6.335, 0.138, 7.114], [9.317, 4.527, 10.789], [5.183, 0.298, 11.083], [3.45, 8.221, 8.882], [4.907, 9.695, 5.222], [1.983, 2.531, 9.716], [9.073, 8.654, 8.078], [3.818, 4.46, 10.368], [1.294, 3.342, 13.359], [7.621, 1.218, 11.244], [1.267, 5.216, 10.249], [4.655, 9.105, 18.731], [2.475, 6.388, 13.101], [6.264, 6.941, 10.477], [7.855, 0.498, 12.722], [4.051, 5.689, 15.27], [10.271, 5.024, 9.534], [6.342, 1.71, 7.469], [2.511, 9.424, 8.292], [1.383, 8.343, 5.782], [1.481, 9.876, 12.81], [2.467, 2.821, 7.229], [5.47, 8.047, 7.162], [5.261, 2.635, 6.653], [10.424, 4.163, 13.172], [9.355, 0.16, 6.418], [1.267, 4.969, 6.433], [10.402, 2.577, 6.343], [9.43, 6.233, 8.819], [3.481, 10.419, 5.634], [10.253, 1.352, 8.593], [1.84, 10.381, 9.392], [5.511, 6.465, 9.143], [2.72, 5.62, 6.112], [5.023, 4.399, 11.462], [9.131, 6.365, 12.847], [6.019, 1.851, 9.078], [5.381, 8.099, 11.171], [2.283, 3.923, 10.506], [7.583, 8.795, 5.833], [6.082, 9.27, 6.298], [6.138, 1.564, 10.654], [5.468, 9.469, 11.995], [9.15, 7.728, 9.406], [2.229, 6.995, 5.348], [0.315, 1.133, 11.118], [9.071, 9.065, 6.489], [2.196, 9.582, 5.063], [0.945, 1.797, 13.573], [1.453, 8.596, 7.388], [3.56, 4.339, 5.446], [7.708, 7.57, 10.178], [3.37, 10.364, 7.274], [10.28, 8.114, 10.467], [4.518, 7.212, 8.171], [3.714, 2.834, 6.132], [9.406, 0.06, 12.949], [4.257, 9.343, 13.111], [0.429, 0.58, 12.631], [9.15, 4.753, 12.39], [2.161, 3.466, 12.024], [0.974, 1.236, 9.663], [5.65, 2.899, 11.481], [3.457, 1.497, 5.202], [0.277, 9.79, 22.91], [3.781, 2.016, 23.118], [0.657, 5.591, 16.243], [0.971, 1.059, 20.192], [7.378, 3.588, 19.248], [7.28, 0.544, 24.499], [5.686, 5.909, 20.878], [7.275, 9.789, 22.912], [3.78, 3.849, 19.09], [1.631, 0.644, 17.667], [8.506, 7.02, 15.524], [5.527, 6.95, 24.93], [5.574, 7.56, 19.525], [3.779, 0.542, 24.498], [8.819, 2.038, 19.738], [7.372, 9.785, 20.804], [7.173, 4.586, 17.388], [2.028, 8.381, 23.395], [9.028, 3.134, 23.414], [9.026, 4.508, 24.884], [2.029, 1.694, 24.934], [7.376, 4.83, 20.921], [5.528, 8.38, 23.394], [0.212, 9.881, 20.871], [2.069, 2.335, 19.198], [5.418, 2.418, 19.19], [3.326, 9.858, 17.594], [3.766, 4.917, 20.841], [1.868, 7.458, 19.654], [7.277, 5.8, 24.509], [3.777, 5.801, 24.508], [5.753, 8.615, 21.254], [9.027, 6.949, 24.93], [5.526, 9.755, 24.862], [5.43, 3.327, 21.112], [2.026, 4.508, 24.883], [5.529, 3.132, 23.415], [4.533, 10.087, 15.892], [9.016, 5.876, 20.641], [6.25, 6.124, 18.114], [0.277, 5.8, 24.508], [1.93, 5.95, 21.136], [3.776, 4.54, 22.929], [0.279, 0.544, 24.498], [8.996, 0.624, 21.053], [10.409, 3.382, 19.2], [9.01, 8.655, 21.296], [0.277, 4.542, 22.928], [5.528, 4.508, 24.883], [7.278, 4.542, 22.928], [1.886, 8.687, 21.23], [0.278, 2.019, 23.119], [9.031, 9.753, 24.863], [2.027, 6.95, 24.928], [10.121, 1.223, 15.575], [3.778, 7.264, 23.113], [0.277, 7.263, 23.111], [9.028, 8.379, 23.395], [9.308, 0.802, 18.163], [8.996, 3.372, 21.326], [2.03, 3.132, 23.414], [9.029, 1.692, 24.936], [7.278, 7.263, 23.112], [7.28, 2.018, 23.12], [8.946, 5.411, 17.958], [7.323, 8.594, 19.148], [0.241, 4.798, 20.767], [5.531, 1.693, 24.937], [2.029, 9.755, 24.863], [10.024, 9.115, 16.43], [1.64, 3.493, 17.464], [3.773, 9.789, 22.91], [6.856, 4.926, 15.411], [5.894, 2.959, 14.51], [10.47, 0.246, 16.885], [3.732, 1.51, 14.148], [2.071, 3.414, 21.03], [7.688, 6.185, 14.255], [3.458, 10.331, 14.469], [9.111, 7.667, 18.118], [0.762, 7.706, 12.434], [2.029, 9.942, 15.394], [3.11, 5.515, 17.259], [3.802, 1.222, 18.835], [2.266, 4.056, 14.442], [0.805, 5.828, 18.889], [3.717, 6.528, 19.42], [6.171, 5.533, 11.292], [9.226, 3.478, 16.534], [10.476, 4.417, 17.333], [6.848, 1.062, 19.737], [7.792, 4.356, 13.179], [2.45, 8.085, 17.722], [4.494, 4.552, 13.011], [0.299, 8.747, 19.198], [6.928, 9.646, 12.671], [6.417, 7.146, 13.728], [5.845, 3.028, 17.215]]}, "structure_after_r2SCAN": {"cell_angstrom": [10.5, 10.5, 30.0], "elements": "Si O O O O Si O Si O O O O O O O O Si O O O O Si Si O Si Si Si Si O O O O O O O O O Si O O O Si Si O O O Si O Si Si Si Si O O Si O O O O O O O Si Si O O Si Si O Si O O O O O O O Hf O O O O O O Hf Hf Hf Hf Hf Hf Hf O O Hf Hf Hf Hf Hf Hf Hf Hf Hf Hf O O O O O Hf O O O Hf O O Hf O O O O O O O O O O O O O Hf O O Hf O O O O O Hf O O O O O O La Mo O O Mo Mo La La O La O O O O O O Mo O O O O O O O O", "tags": "00000110011001011111111110001000100000011011111001110100100101001111111022111212111212111222212111111221221221112122111222122212221122221112211211111111111111111111111111", "positions_angstrom": [[9.438, 1.567, 7.199], [3.667, 6.087, 7.358], [10.252, 8.343, 5.579], [7.912, 2.169, 7.352], [0.241, 3.894, 8.48], [3.344, 5.058, 14.129], [7.105, 1.541, 13.914], [0.986, 3.529, 7.107], [6.335, 0.138, 7.114], [9.394, 4.52, 10.856], [5.304, 0.308, 11.082], [3.45, 8.221, 8.882], [4.907, 9.695, 5.222], [1.941, 2.535, 9.79], [9.073, 8.654, 8.078], [3.779, 4.504, 10.452], [1.314, 3.149, 13.435], [7.682, 1.38, 11.286], [1.283, 5.264, 10.219], [5.042, 9.453, 19.199], [2.685, 6.321, 13.454], [6.243, 6.972, 10.568], [7.873, 0.703, 12.797], [4.262, 5.221, 15.44], [10.269, 5.031, 9.542], [6.342, 1.71, 7.469], [2.511, 9.424, 8.292], [1.383, 8.343, 5.782], [1.166, 9.559, 12.785], [2.467, 2.821, 7.229], [5.47, 8.047, 7.162], [5.261, 2.635, 6.653], [10.305, 3.698, 13.262], [9.355, 0.16, 6.418], [1.267, 4.969, 6.433], [10.402, 2.577, 6.343], [9.43, 6.233, 8.819], [3.481, 10.419, 5.634], [10.253, 1.352, 8.593], [1.858, 10.393, 9.384], [5.465, 6.532, 9.229], [2.72, 5.62, 6.112], [5.0, 4.397, 11.536], [9.572, 6.217, 12.965], [6.043, 1.838, 9.067], [5.424, 8.145, 11.336], [2.257, 3.939, 10.553], [7.583, 8.795, 5.833], [6.082, 9.27, 6.298], [6.198, 1.614, 10.652], [5.644, 9.558, 12.075], [9.136, 7.726, 9.415], [2.229, 6.995, 5.348], [0.286, 1.017, 11.128], [9.071, 9.065, 6.489], [2.196, 9.582, 5.063], [1.323, 1.548, 13.463], [1.453, 8.596, 7.388], [3.56, 4.339, 5.446], [7.692, 7.558, 10.196], [3.37, 10.364, 7.274], [10.285, 8.106, 10.43], [4.518, 7.212, 8.171], [3.714, 2.834, 6.132], [9.404, 0.454, 13.188], [4.586, 9.608, 13.343], [0.432, 0.456, 12.652], [9.256, 4.64, 12.484], [2.068, 3.612, 12.087], [0.95, 1.216, 9.695], [5.653, 2.943, 11.389], [3.457, 1.497, 5.202], [0.719, 10.075, 23.247], [4.223, 2.301, 23.455], [1.085, 5.946, 16.5], [1.589, 1.218, 20.422], [7.82, 4.004, 19.553], [7.722, 0.828, 24.836], [6.163, 6.212, 21.129], [7.718, 10.074, 23.249], [4.22, 4.207, 19.452], [2.126, 1.077, 17.8], [8.977, 7.441, 15.464], [5.97, 7.235, 25.267], [6.021, 7.871, 19.831], [4.221, 0.827, 24.834], [9.225, 2.399, 19.98], [7.837, 10.078, 21.12], [7.67, 5.007, 17.699], [2.47, 8.666, 23.732], [9.471, 3.419, 23.751], [9.468, 4.793, 25.22], [2.471, 1.978, 25.271], [7.857, 5.145, 21.292], [5.97, 8.665, 23.731], [0.661, 10.146, 21.171], [2.505, 2.693, 19.547], [5.878, 2.79, 19.508], [3.798, 10.236, 18.015], [4.218, 5.26, 21.203], [2.255, 7.752, 19.936], [7.719, 6.085, 24.846], [4.22, 6.086, 24.845], [6.239, 8.888, 21.576], [9.469, 7.234, 25.266], [5.969, 10.04, 25.198], [5.877, 3.641, 21.449], [2.468, 4.793, 25.22], [5.971, 3.417, 23.752], [5.056, 10.323, 16.37], [9.509, 6.145, 21.095], [6.407, 6.465, 18.19], [0.72, 6.084, 24.844], [2.362, 6.234, 21.446], [4.218, 4.825, 23.266], [0.721, 0.828, 24.834], [9.491, 0.919, 21.2], [10.9, 3.653, 19.592], [9.437, 8.973, 21.653], [0.719, 4.826, 23.265], [5.97, 4.793, 25.22], [7.72, 4.827, 23.265], [2.304, 8.938, 21.53], [0.72, 2.303, 23.456], [9.473, 10.038, 25.199], [2.469, 7.234, 25.265], [10.757, 2.066, 15.779], [4.22, 7.549, 23.45], [0.719, 7.548, 23.448], [9.47, 8.664, 23.732], [9.763, 1.283, 18.315], [9.396, 3.62, 21.655], [2.472, 3.417, 23.751], [9.471, 1.977, 25.273], [7.72, 7.548, 23.448], [7.722, 2.303, 23.457], [9.34, 6.09, 18.244], [7.774, 8.898, 19.422], [0.685, 5.069, 21.14], [5.973, 1.978, 25.274], [2.471, 10.04, 25.2], [10.489, 9.847, 16.439], [2.105, 3.932, 17.82], [4.215, 10.074, 23.246], [7.45, 5.238, 15.67], [6.163, 3.352, 14.806], [10.965, 0.931, 17.006], [4.201, 1.822, 14.57], [2.529, 3.689, 21.395], [8.153, 6.389, 14.37], [4.125, 10.616, 14.838], [9.505, 8.334, 18.013], [1.156, 7.486, 12.148], [2.562, 10.241, 15.404], [3.844, 5.731, 17.612], [4.26, 1.599, 19.139], [2.22, 3.909, 14.537], [1.233, 6.094, 19.219], [4.14, 6.874, 19.78], [6.104, 5.576, 11.386], [9.585, 3.949, 17.169], [10.971, 4.93, 17.74], [7.288, 1.408, 20.02], [7.851, 4.501, 13.256], [2.9, 8.46, 18.057], [4.512, 4.412, 13.1], [0.64, 9.0, 19.484], [7.144, 9.743, 12.633], [6.838, 7.247, 13.797], [6.243, 3.494, 17.549]]}, "run_times": ["melt and quench of 2 cells with the learned potential PET-MAD, 64 runs (170 atoms): 2,538 to 6,444 s each on 4 vCPUs (AMD EPYC, Intel Xeon).", "r²SCAN relaxation, 128 runs (170 atoms): 143 to 1,009 s each on 16 vCPUs (AMD EPYC, Intel Xeon).", "HSE06 single point, 4 runs (170 atoms): 505 to 1,265 s each on 16 vCPUs (AMD EPYC, Intel Xeon)."]}